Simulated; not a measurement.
{"formula": "Rb2Au2Pb", "space_group": "C2/c", "property": "plasma frequency and Fermi velocity", "method": {"name": "r²SCAN", "program": "The DFT code and BoltzTraP2 26.3.1", "known_error": "In our tests on 28 metals, its plasma frequencies missed the measured ones by 13% in the median and were mostly too high, most of all in the magnets Fe and FeSn, at 1.7 and 2.6 times the measured."}, "notes": ["BoltzTraP2 interpolated the bands from 533 irreducible k-points. The sums over the Fermi surface are at 300 K, without spin–orbit coupling. The plasma frequency is Drude's, unscreened. All electrons are taken to have one mean free path λ, which isn't calculated. Correlations that make electrons heavier are left out."], "values": {"plasma_frequency_eV": 1.94, "rms_fermi_velocity_1e5_m_per_s": 4.87, "resistivity_times_mean_free_path_1e-16_ohm_m2": 66.1, "lowest_plasma_frequency_eV": 1.66, "highest_plasma_frequency_eV": 2.33, "resistivity_times_mean_free_path_along_best_axis_1e-16_ohm_m2": 50.7, "resistivity_times_mean_free_path_along_worst_axis_1e-16_ohm_m2": 80.1}, "structure": {"cell": {"a": 11.501, "b": 7.083, "c": 8.321, "beta": 100.62}, "sites": [["Rb", "8f", 0.1452, 0.1275, 0.1303], ["Au", "8f", 0.1426, 0.3495, 0.4964], ["Pb", "4e", 0, 0.5843, 0.25]], "relaxed_in": "r²SCAN", "starting_structure": "a calculated one from the Alexandria database"}, "ground_state": {"method": "r²SCAN", "program": "dft", "energy_above_hull_meV_per_atom": 43, "magnetic_order": "none"}, "notes_on_the_results": {"notes": ["The plasma frequency is 2.33 eV at 11° from [10−1], 1.76 at 8° from [101] and 1.66 along b, with a root mean square of 1.94. On their own k-mesh, these sums have 0.20 states per eV and atom at the Fermi level.", "The resistivity times λ is 50.7 × 10⁻¹⁶ Ω m² at 4° from [10−1], 76.0 at 14° from [101] and 80.1 along b, with a harmonic mean of 66.1."]}, "run_times": {"this_property": ["r²SCAN single point with band energies, 5 runs (10 atoms, 144 k-points): from 18 s (bands at 184 k-points) to 35 s (bands at 320 k-points) on 16 vCPUs (Intel Xeon), summing to 2.3 min.", "BoltzTraP2, band interpolation and Boltzmann transport, 3 runs (10 atoms, 4 bands): from 4 s (69 irreducible k-points) to 4 s (533 irreducible k-points) on 4 vCPUs (AMD EPYC), summing to 12 s.", "Together these used 38 vCPU-minutes."]}}